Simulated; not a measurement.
{"formula": "MnAl2O4", "space_group": "Imma", "property": "orbital make-up of the electronic states", "method": {"name": "r²SCAN+U (U = 1.7 eV on Mn), with Löwdin's projections of the states", "program": "our DFT code", "known_error": "In our tests on eleven compounds of Cr to Ni, VASP's U, which acts on other orbitals than our DFT code's, gave the d states 1 to 9 points more of the valence edge, in one made the lowest empty state another band's, and moved the d states' centre up by up to 0.4 eV and the anion's p down by up to 0.6 in the five where those were compared, while another choice of orbitals often changes a share by 10 to 60% of itself."}, "notes": ["Our DFT code projects the states on free atoms' orbitals, made orthogonal by Löwdin's method, and our own script averages over energy, so counts and shares are approximate.", "A shell's centre is the mean energy of the middle 80% of its filled states, over all its element's atoms, and its marks are the means around their 10% and 90% points. Its count includes its share of the bonds, so a formally empty shell has one too.", "What a shell has below the lowest energy that is counted, as in the 2s bands of N, O and F, is left out, so its count can be short.", "Energies are from the valence-band top, and states are counted down to −12 eV. A shell may have gaps between its marks, so its centre is a mean and needn't be a level. Weight in a distant band can pull a mark far out, and the centre too.", "The U lowers the filled states of the shell that it acts on and raises the empty ones, so these figures depend on its size.", "The shares of the highest filled and the lowest empty state are means over any states that are degenerate with them. Those within 0.3 eV can differ, since a flatter band nearby can outweigh that state.", "The remaining notes are on the crystal's structure and ground state.", "In our tests on oxides of divalent Mn or Ni, the gap in r²SCAN with a U was mostly too narrow, by up to 1.8 eV.", "r²SCAN+U can choose the wrong magnetic order, or give one to a crystal that really has none."], "caution": "Some of these results are doubtful; see the notes after them.", "values": {"filled_shells": {"Mn 3d": {"electrons_per_atom": 5.2, "centre_eV": -2.9, "lower_mark_eV": -6.2, "upper_mark_eV": -0.4}, "Al 3p": {"electrons_per_atom": 0.7, "centre_eV": -6.39, "lower_mark_eV": -8.1, "upper_mark_eV": -4.4}, "O 2p": {"electrons_per_atom": 5.2, "centre_eV": -5.2, "lower_mark_eV": -7.7, "upper_mark_eV": -3.0}}, "shares_within_0.3_eV_of_the_valence_band_top_percent": {"Mn 3d": 54, "O 2p": 42, "Al 3p": 1, "the rest": 3}, "shares_within_0.3_eV_of_the_conduction_band_bottom_percent": {"Al 3p": 7, "O 2p": 3, "Mn 3d": 1, "the rest": 89}, "shares_of_the_highest_filled_state_percent": {"Mn 3d": 52, "O 2p": 46, "the rest": 2}, "shares_of_the_lowest_empty_state_percent": {"Al 3p": 3, "Mn 3d": 1, "O 2p": 1, "the rest": 95}}, "structure": {"cell": {"a": 5.682, "b": 5.88, "c": 8.263}, "sites": [["Mn", "4c", 0.25, 0.25, 0.25], ["Al", "4a", 0, 0, 0], ["Al", "4e", 0, 0.25, 0.6381], ["O", "8h", 0, 0.0119, 0.7714], ["O", "8i", 0.236, 0.25, 0.9915]], "relaxed_in": "r²SCAN+U (U = 1.7 eV on Mn)", "starting_structure": "a guess, made by putting other elements into another crystal's structure, and relaxing or resizing it with learned potentials"}, "ground_state": {"method": "r²SCAN+U", "program": "our DFT code", "energy_above_hull_meV_per_atom": 125, "magnetic_order": "antiferromagnetic"}, "notes_on_the_results": {"notes": ["The rest of the states lies in shells that aren't named, such as most elements' outer s, or in no orbital, as between the atoms. At the conduction-band bottom it is so large that the named shells are a poor description. Most metals' empty p shells aren't projected on, so their neighbours' counts and shares take in part of that weight.", "The remaining notes are on the crystal's structure and ground state.", "The crystal lies 125 meV per atom above another structure of this formula, one from the Materials Project in space group Fd-3m."]}, "run_times": {"this_property": ["Our DFT code, r²SCAN+U single point with density of states (28 atoms, 75 k-points, 700-point k-mesh for the density of states, spin-polarised): 65 s on 16 vCPUs (AMD EPYC)."]}}